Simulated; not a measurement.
{"formula": "Ca2ScWO6", "space_group": "P2_1/c", "property": "orbital make-up of the electronic states", "method": {"name": "r²SCAN+U (U = 3 eV on W), with Löwdin's projections of the states", "program": "our DFT code", "known_error": "In our tests on eleven compounds of Cr to Ni, VASP's U, which acts on other orbitals than our DFT code's, gave the d states 1 to 9 points more of the valence edge, in one made the lowest empty state another band's, and moved the d states' centre up by up to 0.4 eV and the anion's p down by up to 0.6 in the five where those were compared, while another choice of orbitals often changes a share by 10 to 60% of itself."}, "notes": ["Our DFT code projects the states on free atoms' orbitals, made orthogonal by Löwdin's method, and our own script averages over energy, so counts and shares are approximate.", "A shell's centre is the mean energy of the middle 80% of its filled states, over all its element's atoms, and its marks are the means around their 10% and 90% points. Its count includes its share of the bonds, so a formally empty shell has one too.", "What a shell has below the lowest energy that is counted, as in the 2s bands of N, O and F, is left out, so its count can be short.", "Energies are from the valence-band top, and states are counted down to −12 eV. A shell may have gaps between its marks, so its centre is a mean and needn't be a level. Weight in a distant band can pull a mark far out, and the centre too.", "The U lowers the filled states of the shell that it acts on and raises the empty ones, so these figures depend on its size.", "The shares of the highest filled and the lowest empty state are means over any states that are degenerate with them. Those within 0.3 eV can differ, since a flatter band nearby can outweigh that state.", "The rest of the states lies in shells that aren't named, such as most elements' outer s, or in no orbital, as between the atoms. Most metals' empty p shells aren't projected on, so their neighbours' counts and shares take in part of that weight.", "The empty d shell of Ca is projected on for the shares, and not for the counts.", "The d shells of Ca and Sc are wide enough to take in part of the neighbours' states, so their weight in the filled states can be too high.", "These states are calculated without spin–orbit coupling, which would split W 5d.", "The remaining notes are on the crystal's structure and ground state.", "The gap in r²SCAN+U may be too narrow, but a U on Mo or W can also open a gap in a crystal that is really a metal.", "The magnetic orders were compared without spin–orbit coupling, which is strong on W, and can change which is lowest.", "r²SCAN+U can choose the wrong magnetic order, or give one to a crystal that really has none.", "A U can give moments to a compound with one d electron that really has none, as it does the metal SrVO₃, and VO₂, whose ions really pair."], "caution": "The crystal's structure or ground state is in some doubt; see the notes after the results.", "values": {"filled_shells": {"Sc 3d": {"electrons_per_atom": 1.2, "centre_eV": -4.92, "lower_mark_eV": -6.7, "upper_mark_eV": -2.9}, "W 5d": {"electrons_per_atom": 3.2, "centre_eV": -5.6, "lower_mark_eV": -6.9, "upper_mark_eV": -0.7}, "O 2p": {"electrons_per_atom": 5.1, "centre_eV": -4.43, "lower_mark_eV": -6.5, "upper_mark_eV": -2.9}}, "shares_within_0.3_eV_of_the_valence_band_top_percent": {"W 5d": 50, "O 2p": 40, "Sc 3d": 3, "Ca 3d": 3, "the rest": 3}, "shares_within_0.3_eV_of_the_conduction_band_bottom_percent": {"W 5d": 62, "Sc 3d": 19, "O 2p": 13, "Ca 3d": 3, "the rest": 3}, "shares_of_the_highest_filled_state_percent": {"W 5d": 49, "O 2p": 45, "Ca 3d": 2, "the rest": 4}, "shares_of_the_lowest_empty_state_percent": {"W 5d": 65, "Sc 3d": 22, "O 2p": 9, "Ca 3d": 2, "the rest": 2}, "other_spins_edge_below_the_valence_band_top_eV": 2.65, "other_spins_edge_above_the_conduction_band_bottom_eV": 0.35, "top_and_bottom_have_opposite_spins": false}, "structure": {"cell": {"a": 5.461, "b": 5.633, "c": 9.631, "beta": 125.2}, "sites": [["Ca", "4e", 0.2435, 0.0533, 0.752], ["Sc", "2a", 0, 0, 0], ["W", "2d", 0.5, 0, 0.5], ["O", "4e", 0.1674, 0.1874, 0.4554], ["O", "4e", 0.2552, 0.7044, 0.4486], ["O", "4e", 0.3504, 0.0324, 0.2556]], "relaxed_in": "r²SCAN+U (U = 3 eV on W)", "starting_structure": "a calculated one from the Alexandria database"}, "ground_state": {"method": "r²SCAN+U", "program": "our DFT code", "energy_above_hull_meV_per_atom": 18, "magnetic_order": "ferromagnetic", "kind_of_order_is_decided_in_this_method": false}, "notes_on_the_results": {"notes": ["The remaining notes are on the crystal's structure and ground state.", "The lowest calculated mixture of competing phases rests on the fitted energy of W, with which that metal's compounds are usually off by 0.1 eV for each of its atoms, and seldom by over 0.3. Alloys and other metal-rich compounds of W are left out in r²SCAN+U, and one of them might lower the mixture.", "The magnetic order is undecided, since the lowest states are too close to rank with confidence.", "The gap depends on the order: in r²SCAN+U and on the same k-points, another state, with opposed spins and no net moment, has a gap that is 0.32 eV wider.", "The electrons with a U may settle in several states, and this is the lowest that a search found in this cell."]}, "run_times": {"this_property": ["Our DFT code, r²SCAN+U single point with density of states, 2 runs (20 atoms, 100 k-points, 700-point k-mesh for the density of states, spin-polarised): 81 to 97 s each on 16 vCPUs (AMD EPYC).", "Of these, the runs added for the analysis of the shells (methods run: r²SCAN+U) used 22 vCPU-minutes.", "Of these, the runs added for the analysis of the band edges (methods run: r²SCAN+U) used 26 vCPU-minutes.", "A calculation may also rest on runs that weren't added for it."]}}